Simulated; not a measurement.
{"formula": "SrCu6Ge2", "space_group": "P4/mmm", "property": "electric field gradients and quadrupole couplings", "method": {"name": "r²SCAN", "program": "dft", "known_error": "In our tests on 74 crystals, 83 quadrupole couplings of various elements lay typically 10% from the measured ones, and within 25% four times in five, though small ones can be far off."}, "notes": ["The gradients are for atoms at rest. Vzz is the tensor's principal value of largest size. A coupling is the size of eQVzz/h, for the isotope's tabulated quadrupole moment Q (Stone, IAEA, INDC(NDS)-0833, 2021). A site's number counts its element's sites in the structure's order."], "caution": "Some of these results are doubtful; see the notes after them.", "structure": {"cell": {"a": 4.192, "c": 7.885}, "sites": [["Sr", "1a", 0, 0, 0], ["Cu", "1b", 0, 0, 0.5], ["Cu", "1d", 0.5, 0.5, 0.5], ["Cu", "4i", 0, 0.5, 0.3287], ["Ge", "2h", 0.5, 0.5, 0.1684]], "relaxed_in": "r²SCAN", "starting_structure": "a calculated one from the Alexandria database"}, "values": {"sites": {"Sr": {"Vzz_1e21_V_per_m2": -0.17, "asymmetry": 0.0, "isotope": "87Sr", "quadrupole_coupling_size_MHz": 1.23, "highest_NQR_line_MHz": 0.205}, "Cu1": {"Vzz_1e21_V_per_m2": 2.47, "asymmetry": 0.0, "Vzz_axis": "along c", "isotope": "63Cu", "quadrupole_coupling_size_MHz": 13.1, "highest_NQR_line_MHz": 6.56}, "Cu2": {"Vzz_1e21_V_per_m2": 2.05, "asymmetry": 0.0, "Vzz_axis": "along c (towards a neighbouring Ge)", "isotope": "63Cu", "quadrupole_coupling_size_MHz": 10.9, "highest_NQR_line_MHz": 5.45}, "Cu3": {"Vzz_1e21_V_per_m2": 1.68, "asymmetry": 0.34, "Vzz_axis": "at right angles to c", "isotope": "63Cu", "quadrupole_coupling_size_MHz": 8.94, "highest_NQR_line_MHz": 4.56}, "Ge": {"Vzz_1e21_V_per_m2": 8.7, "asymmetry": 0.0, "isotope": "73Ge", "quadrupole_coupling_size_MHz": 41.2, "highest_NQR_line_MHz": 6.87}}}, "ground_state": {"method": "r²SCAN", "program": "dft", "energy_above_hull_meV_per_atom": 52, "magnetic_order": "none"}, "notes_on_the_results": {"notes": ["By Löwdin's projections, Cu1's d orbitals hold 9.82 electrons, and dxy + dx²−y² − (dxz + dyz)/2 − dz² is −0.01, with z along the axis of Vzz; Cu2's d orbitals hold 9.76 electrons, and dxy + dx²−y² − (dxz + dyz)/2 − dz² is +0.03, with z along the axis of Vzz; Cu3's d orbitals hold 9.75 electrons, and dxy + dx²−y² − (dxz + dyz)/2 − dz² is −0.06, with z along the axis of Vzz. These counts move charge from anions to cations, so they compare only between sites with like neighbours, and to about 0.03 electron. A positive imbalance makes Vzz more positive, but uneven p orbitals, which aren't counted, often outweigh it.", "At Sr and Ge, a coarser mesh of k-points may change the gradient by up to a quarter, or by 0.04 × 10²¹ V/m² where it is small."]}, "run_times": {"this_property": ["r²SCAN single point with electric field gradients (9 atoms, 2,744 k-points): 20 s on 16 vCPUs (AMD EPYC).", "r²SCAN single point with electric field gradients (9 atoms, 1,352 k-points): 46 s on 4 vCPUs (AMD EPYC).", "r²SCAN single point (9 atoms, 648 k-points): 33 s on 4 vCPUs (AMD EPYC).", "Together these used 11 vCPU-minutes."]}}